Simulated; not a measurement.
{"formula": "FeSbS", "space_group": "P2_1/c", "property": "orbital make-up of the electronic states", "method": {"name": "r²SCAN, with Löwdin's projections of the states", "program": "our DFT code", "known_error": "In our tests on 61 crystals, our DFT code and VASP agreed within 0.05 eV on a centre and 1 point on a share nine times in ten, but another choice of orbitals often changes a share by 10 to 60% of itself, and typically moves a centre by 0.1 eV, or by 0.3 for an early metal's d and 0.7 for a metal's p."}, "notes": ["Our DFT code projects the states on free atoms' orbitals, made orthogonal by Löwdin's method, and our own script averages over energy, so counts and shares are approximate.", "A shell's centre is the mean energy of the middle 80% of its filled states, over all its element's atoms, and its marks are the means around their 10% and 90% points. Its count includes its share of the bonds, so a formally empty shell has one too.", "Energies are from the valence-band top, and states are counted down to −12 eV, or −17 for Sb 5s, Sb 5p and S 3p. A shell may have gaps between its marks, so its centre is a mean and needn't be a level. Weight in a distant band can pull a mark far out, and the centre too.", "The shares of the highest filled and the lowest empty state are means over any states that are degenerate with them. Those within 0.3 eV can differ, since a flatter band nearby can outweigh that state.", "The rest of the states lies in shells that aren't named, such as most elements' outer s, or in no orbital, as between the atoms. Most metals' empty p shells aren't projected on, so their neighbours' counts and shares take in part of that weight.", "These states are calculated without spin–orbit coupling, which would split Sb 5p."], "caution": "The crystal's structure or ground state is in some doubt; see the notes after the results.", "structure": {"cell": {"a": 6.018, "b": 5.908, "c": 5.996, "beta": 112.19}, "sites": [["Fe", "4e", 0.1986, 0.0169, 0.1972], ["Sb", "4e", 0.3527, 0.6319, 0.1305], ["S", "4e", 0.1415, 0.137, 0.8288]], "relaxed_in": "r²SCAN", "starting_structure": "a measured one from the Crystallography Open Database"}, "values": {"filled_shells": {"Fe 3d": {"electrons_per_atom": 7.0, "centre_eV": -1.42, "lower_mark_eV": -4.3, "upper_mark_eV": -0.3}, "Sb 5s": {"electrons_per_atom": 1.7, "centre_eV": -9.1, "lower_mark_eV": -11.6, "upper_mark_eV": -4.2}, "Sb 5p": {"electrons_per_atom": 3.1, "centre_eV": -3.31, "lower_mark_eV": -8.6, "upper_mark_eV": -0.8}, "S 3p": {"electrons_per_atom": 4.4, "centre_eV": -4.69, "lower_mark_eV": -7.2, "upper_mark_eV": -2.1}}, "shares_within_0.3_eV_of_the_valence_band_top_percent": {"Fe 3d": 78, "Sb 5p": 10, "S 3p": 7, "Sb 5s": 1, "the rest": 4}, "shares_within_0.3_eV_of_the_conduction_band_bottom_percent": {"Fe 3d": 72, "S 3p": 15, "Sb 5p": 7, "Sb 5s": 3, "the rest": 3}, "shares_of_the_highest_filled_state_percent": {"Fe 3d": 61, "Sb 5p": 16, "S 3p": 16, "Sb 5s": 1, "the rest": 5}, "shares_of_the_lowest_empty_state_percent": {"Fe 3d": 75, "S 3p": 19, "Sb 5p": 5, "the rest": 1}}, "ground_state": {"method": "r²SCAN", "program": "our DFT code", "energy_above_hull_meV_per_atom": 114, "magnetic_order": "none"}, "notes_on_the_results": {"notes": ["The remaining notes are on the crystal's structure and ground state.", "Without spin–orbit coupling, a narrow gap in r²SCAN of a compound of Sb, Te, Hg or Tl can be too wide as well as too narrow."]}, "run_times": {"this_property": ["Our DFT code, r²SCAN single point with density of states (12 atoms, 180 k-points, 10×10×10 k-mesh for the density of states): 27 s on 16 vCPUs (AMD EPYC)."]}}